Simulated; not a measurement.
{"formula": "SnGeO4", "space_group": "I4_1md", "property": "point defect", "of": {"defect": "Sn on Ge's site"}, "method": {"name": "HSE06 supercell at one k-point, with the atoms held where r²SCAN left them after a search in PBEsol, and corrected for its size", "program": "VASP 6.6.1, with our DFT code for the band gap and the permittivities, and pydefect 0.10.1 for the correction"}, "notes": ["Charges from +2 to −2 were calculated, in a supercell of 96 atoms whose images lie 11.0 Å apart. There, at one mean-value k-point, away from Γ, VASP relaxed 15 defect structures with PBEsol, and then, with r²SCAN, the best at each charge that the defect held. A relaxation stops, often at its first step in the second functional, once it is predicted to gain under 4 meV more in the first or 8 meV in the second, and that gain is counted. One that runs out of steps may have up to 50 meV left. The size correction (after Kumagai and Oba) uses a static permittivity of 10.1 to 17.8 by axis.", "VASP then ran HSE06 on one of the defect's structures and on the perfect cell, with the atoms held. Those are the states that were stable in r²SCAN or might become so, and the hybrid hasn't tested any other charge. The valence-band top is the perfect cell's highest level, moved by r²SCAN's step from its k-point to the true top, and the gap of 3.1 eV is HSE06's by our DFT code. These values leave out spin–orbit coupling, which hardly changes the ground state's gap.", "An electron that might trap itself beside it wasn't sought. Only the nearest neighbours are listed, so longer bonds may be left out.", "The remaining notes are on the crystal's structure and ground state.", "The gap of an oxide of Zn, Cd, In or tetravalent Sn in r²SCAN is often half the real one."], "caution": "Some of these results are doubtful; see the notes after them.", "values": {"host_band_gap_eV": 3.06, "stable_charges": [0], "transition_levels": []}, "structure": {"cell": {"a": 6.506, "c": 6.074}, "sites": [["Sn", "4a", 0, 0, 0], ["Ge", "4a", 0, 0, 0.497], ["O", "8b", 0, 0.1902, 0.2671], ["O", "8b", 0, 0.1944, 0.7327]], "relaxed_in": "r²SCAN", "starting_structure": "a calculated one from the Alexandria database"}, "ground_state": {"method": "r²SCAN", "program": "our DFT code", "energy_above_hull_meV_per_atom": 50, "magnetic_order": "none"}, "notes_on_the_results": {"notes": ["The defect is neutral at every Fermi level, with no level found in the gap. No positive state was found to be stable in the gap. No negative state was found to be stable in the gap.", "Counting from the valence-band top, the study from r²SCAN's energies, in the same gap, has no level in the gap.", "At a charge of 0, it has 6 O at 2.00 to 2.08 Å, where Ge had 6 O at 1.87 to 1.99 Å.", "HSE06 often makes so wide a gap too narrow, by a few tenths of an eV or, in the widest, by over 2 eV, so levels may lie further from one edge or both than is given, and one just inside the true gap may be missed."], "on_the_method": {"known_error": "This sort of defect wasn't checked systematically, but donors' levels deeper than 0.1 eV were 0.3 eV from measured ones on average, and anion vacancies' 0.5 eV."}}, "run_times": {"this_property": ["Our DFT code, r²SCAN single point (12 atoms, 4×4×4 k-mesh): 8 s on 4 vCPUs (AMD EPYC).", "Our DFT code, HSE06 single point (12 atoms, 4×4×4 k-mesh): 16 s on 16 vCPUs (AMD EPYC).", "Our DFT code, r²SCAN single point with band energies (12 atoms, 192 k-points, bands at 4 k-points): 11 s on 4 vCPUs (AMD EPYC).", "Our DFT code, r²SCAN DFPT Γ-point phonons, permittivity and Born charges with their ground state (12 atoms, 5×5×5 k-mesh, further k-points of its own for the field's response): 35 s on 16 vCPUs (AMD EPYC).", "pydefect, finite-size charge corrections, 16 runs: 2 to 4 s each on 4 vCPUs (Intel Xeon), summing to 37 s.", "Its runs, timed or not, include those on the perfect crystal, and the semilocal search for the defect's structures."]}}